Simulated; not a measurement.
{"formula": "Cs4PbBr6", "space_group": "R-3c", "property": "relaxed structure and ground state", "method": {"name": "LAK", "program": "VASP 6.6.1", "in_general": "The crystal is relaxed with density functional theory in VASP, a plane-wave PAW code, using LAK, a meta-GGA functional, with spin. DFT starts from a learned potential's guess (PET-MAD or PET-OMat) where that lies near the starting structure, and from the starting structure too where the guess goes far. A few collinear magnetic orders are tried wherever a moment survives, and the relaxation keeps the starting symmetry unless such an order lowers it. All this is at 0 K, for perfectly ordered crystals, without zero-point energy, spin–orbit coupling, a Hubbard U or long-range dispersion forces. VASP gives the energies, forces and stresses, and our own optimiser moves the atoms and the cell, with the stress corrected for the finite cutoff.", "caveats": ["Spin–orbit coupling, which is left out, may narrow this gap. In our tests on 186 insulators with lead, pooled over methods from PBE and r²SCAN to hybrids and G₀W₀, it took 0.3 eV off the gap in the median, and up to 1.4."]}, "structure": {"cell": {"a": 13.787, "c": 17.448}, "sites": [["Cs", "6a", 0, 0, 0.25], ["Cs", "18e", 0.3755, 0, 0.25], ["Pb", "6b", 0, 0, 0], ["Br", "36f", 0.0296, 0.1956, 0.3972]], "relaxed_in": "LAK", "starting_structure": "a measured one from the Crystallography Open Database", "before_relaxation": {"space_group": "R-3c", "cell": {"a": 13.722, "c": 17.299}, "sites": [["Cs", "6a", 0, 0, 0.25], ["Cs", "18e", 0.3751, 0, 0.25], ["Pb", "6b", 0, 0, 0], ["Br", "36f", 0.029, 0.1926, 0.3985]]}}, "values": {"volume_Å3_per_atom": 43.52, "density_g_per_cm3": 4.23, "formation_energy_eV_per_atom": -1.815, "band_gap_eV": 4.35, "least_direct_gap_eV": 4.35, "magnetic_order": "none"}, "measured": ["Measured at an unlisted temperature: a = 13.722 Å and c = 17.299 Å (Chemistry of Materials, 2017; COD 4002857). The relaxed volume is 1.8% larger. In the measured cell, the relaxed fractional coordinates put every atom within 0.05 Å of its measured place."], "notes_on_the_results": {"notes": ["Relaxed Cs₄PbBr₆: space group R-3c, 22 atoms in the primitive cell, 43.52 Å³ per atom, 4.23 g/cm³", "Neighbours: Cs1 has 6 Br at 3.60 Å [distorted CsBr₆ trigonal prism]. Cs2 has 8 Br (4 at 3.72, 2 at 3.73 and 2 at 3.85 Å). Pb has 6 Br at 3.09 Å [PbBr₆ octahedron]. Br has 1 Pb at 3.09 Å and 5 Cs at 3.60 to 3.85 Å.", "Formation energy: −1.815 eV per atom, from bcc Cs (space group Im-3m), fcc Pb (space group Fm-3m) and solid Br₂ (space group Cmce).", "Magnetism: no moments survive from a start with parallel spins.", "Band gap (LAK): 4.35 eV, direct, at Γ. Spin–orbit coupling, which is left out, may narrow this gap. In our tests on 186 insulators with lead, pooled over methods from PBE and r²SCAN to hybrids and G₀W₀, it took 0.3 eV off the gap in the median, and up to 1.4."]}, "run_times": {"this_calculation": ["The learned potential PET-MAD, first guess at the structure, which DFT may not use (22 atoms): 13 s on 4 vCPUs (AMD EPYC).", "VASP, LAK single point (22 atoms, 2×2×2 k-mesh, spin-polarised, light settings): 12 min on 4 vCPUs (AMD EPYC).", "The learned potential PET-OMat, finite-difference Hessian to precondition DFT's relaxation, 2 runs (22 atoms): 11 to 12 s each on 4 vCPUs (AMD EPYC).", "VASP, LAK relaxation, 2 runs (22 atoms): 8.8 min (2×2×2 k-mesh, 4 steps) and 9.8 min (3×3×3 k-mesh, 3 steps) on 16 vCPUs.", "VASP, LAK single point with band energies (22 atoms, 3×3×3 k-mesh, bands at 30 k-points): 11 min on 16 vCPUs (Intel Xeon).", "Together these used 8.8 vCPU-hours."]}}